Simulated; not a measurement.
{"material": "amorphous SiO₂/largely crystalline HfO₂ with an oxide layer of 75% Bi and 25% La", "family": "dipole layers between amorphous silica and largely crystalline hafnia", "design": {"dopant": "La", "codopant": "Bi", "share": 75}, "added_cations_1e14_per_cm2": {"Bi": 5.44, "La": 1.81}, "method": "Learned potentials made this structure. NEP89 quenched the two films, and PET-MAD relaxed them, and then, with every mass set to 25 u, melted the middle of the stack at 5000 K, held it at 3200 K for 4.5 ps, cooled it to 1400 K in 9 ps and then to 100 K, and relaxed it. r²SCAN at 500 eV (PAW, Γ point, dipole correction) then relaxed it for up to 12 steps, towards 0.12 eV/Å. Atoms tagged 0 stayed where the potentials put them, and those tagged 2 moved as one body. The undoped stacks' and crystalline oxides' values were calculated beforehand in the DFT code, with the same PAW files. A threshold shift is the vacuum step of a blank, which is the same stack with a layer of HfO₂, less this stack's.", "check_against_measurements": "This method missed its check: for six elements, differences between mean shifts were 0.32 V off, where 0.25 was allowed and predicting no change gives 0.44. That supports a large change's direction, and not its size. The other quantities are unchecked. No measured shift was compared for Bi.", "limits": "There is no silicon channel, gate metal or fixed charge, and the layer was put at the interface by hand. The potentials have no explicit long-range electrostatics. PET-MAD's energies favour large dipoles more than r²SCAN's do, so it probably exaggerates differences between layers. The slab's free faces can set its gap. The melt's height is fixed by an assumed volume for each oxide, which the added thickness mostly repeats.", "note": "This is one small glass. Its step scatters from glass to glass by 0.6 to 1.2 V, depending on the layer, so only the mean of many is a prediction. A state's shares are as the DFT code divides it among the atoms, and another division would give other shares.", "zero_of_the_shifts": "The blank only adds HfO₂ to HfO₂, which should shift nothing, yet its vacuum step lies 0.26 ± 0.05 V from that of the stack with no layer, for an unknown cause. So the zero of these shifts is unsure by about that much, and those from the blank were mostly more negative than the measured ones.", "threshold_shift_of_all_cells_V": {"mean": -0.705, "standard_error": 0.06, "cells": 126, "mean_from_the_stack_with_no_layer": -0.448}, "r2SCAN": {"vacuum_step_hafnia_less_silica_eV": -1.055, "slab_gap_eV": 3.483, "highest_filled_state_shares": {"Si": 0.0, "O": 0.77, "Hf": 0.04, "Bi": 0.16, "La": 0.02}, "lowest_empty_state_shares": {"Si": 0.01, "O": 0.43, "Hf": 0.08, "Bi": 0.36, "La": 0.11}, "threshold_shift_V": -1.087, "largest_force_left_eV_per_angstrom": 0.106, "dopants": {"Bi": {"effective_coordination_number": 4.28, "oxygen_bond_angstrom": 2.224, "share_of_its_oxygens_on_Si": 0.42, "share_of_its_oxygens_on_Hf": 0.62}, "La": {"effective_coordination_number": 4.19, "oxygen_bond_angstrom": 2.336, "share_of_its_oxygens_on_Si": 0.62, "share_of_its_oxygens_on_Hf": 0.25}}, "Si_O_Si_bridges": 39, "oxygens_on_one_Si": 18, "O_O_bonds": 0}, "structure_from_the_learned_potentials": {"cell_angstrom": [10.5, 10.5, 30.0], "elements": "Si Si O O O Si O Si Si O O Si O O Si O O O O O O Si O O Si Si Si Si O O O Si O O O O Si O Si O O O O O Si O O O Si O O Si O Si O O Si O O O Si O Si O O O O O Si O Si O Hf O Hf O O O O O O O O O Hf Hf Hf Hf O O O O O O O Hf Hf Hf O O O O O Hf Hf O O O O Hf O Hf O O O Hf O Hf Hf O Hf O O Hf O O O O Hf Hf Hf O Hf O O O O O Hf O Hf O O O O O Bi O Bi O Bi Bi O O O Bi O Bi O O La O La O", "tags": "11010011101110000100101101000010011000100000001101111100010111110011101111111111112121212122211211222122222122221212212212121221212111212111122211111111111111111111", "positions_angstrom": [[3.942, 6.725, 17.264], [5.743, 7.555, 9.7], [6.332, 1.3, 5.393], [4.206, 10.458, 15.266], [5.314, 8.679, 8.601], [4.929, 1.329, 6.247], [4.485, 1.954, 11.933], [7.598, 4.043, 10.729], [5.953, 7.894, 15.558], [9.841, 3.925, 7.12], [8.152, 2.801, 11.634], [3.9, 0.524, 16.727], [1.116, 3.465, 11.659], [1.359, 10.039, 5.64], [8.41, 9.022, 7.587], [3.289, 8.158, 5.82], [5.456, 6.79, 6.616], [5.96, 3.965, 10.936], [3.045, 9.826, 7.833], [9.927, 9.384, 7.158], [4.506, 6.635, 10.215], [8.284, 3.799, 7.582], [2.26, 1.388, 10.579], [9.788, 6.466, 13.902], [10.483, 0.13, 6.285], [0.928, 6.406, 13.763], [7.74, 1.018, 6.168], [6.879, 6.454, 7.311], [4.402, 2.863, 6.327], [0.426, 1.409, 7.155], [10.207, 1.281, 11.057], [3.821, 6.833, 6.599], [3.861, 0.31, 5.557], [8.217, 5.384, 11.362], [1.411, 6.028, 12.275], [8.003, 7.577, 6.982], [0.567, 2.962, 7.546], [3.082, 6.84, 8.078], [0.9, 2.259, 10.582], [7.867, 2.301, 7.154], [8.279, 9.181, 9.179], [9.19, 0.723, 5.414], [6.716, 6.516, 8.93], [3.444, 5.372, 5.973], [4.472, 10.071, 8.606], [1.948, 3.514, 6.972], [1.38, 10.484, 14.851], [4.361, 10.486, 10.146], [2.856, 9.693, 6.202], [1.581, 7.849, 14.135], [3.248, 1.975, 16.474], [3.478, 5.807, 9.243], [6.532, 8.314, 10.908], [8.799, 1.347, 11.878], [8.104, 3.951, 9.174], [0.556, 2.949, 9.164], [3.469, 4.04, 6.922], [6.971, 9.184, 15.683], [7.447, 10.14, 6.949], [3.206, 10.166, 12.445], [4.988, 3.497, 12.169], [9.451, 0.054, 16.235], [2.089, 4.756, 11.594], [1.431, 5.182, 14.712], [3.98, 4.497, 8.427], [5.157, 0.792, 7.78], [2.24, 5.262, 10.076], [7.782, 0.233, 11.236], [3.566, 0.763, 11.318], [7.414, 4.981, 6.886], [7.939, 9.204, 10.745], [8.982, 8.45, 11.724], [7.515, 6.455, 20.465], [0.338, 7.826, 18.923], [7.541, 1.334, 20.43], [5.278, 7.787, 17.122], [9.257, 0.116, 20.694], [7.698, 5.201, 18.798], [5.892, 7.975, 20.905], [2.44, 0.146, 20.247], [5.736, 5.478, 20.601], [5.975, 3.446, 16.478], [2.307, 9.621, 24.598], [5.184, 0.22, 17.692], [2.305, 2.937, 23.073], [2.246, 3.924, 19.175], [5.804, 8.186, 23.078], [9.269, 9.13, 19.331], [4.055, 6.782, 22.592], [5.865, 2.592, 20.926], [9.307, 9.617, 24.603], [7.555, 9.304, 22.786], [2.304, 1.561, 24.545], [9.318, 7.921, 20.967], [2.228, 2.624, 20.979], [4.057, 0.272, 24.17], [2.087, 8.947, 18.951], [9.266, 3.946, 19.142], [2.306, 6.811, 24.548], [0.556, 9.304, 22.782], [0.558, 6.784, 22.591], [4.178, 5.81, 15.985], [0.555, 4.054, 22.78], [5.805, 2.938, 23.073], [7.556, 0.27, 24.171], [2.303, 4.369, 24.599], [7.554, 6.784, 22.592], [2.401, 5.404, 20.584], [4.054, 1.533, 22.589], [7.556, 5.521, 24.171], [0.558, 1.532, 22.587], [9.306, 2.937, 23.072], [0.382, 10.374, 18.741], [5.807, 4.366, 24.602], [4.043, 8.393, 19.284], [4.055, 5.521, 24.174], [7.557, 1.533, 22.588], [5.911, 9.094, 19.061], [0.556, 5.52, 24.17], [9.306, 6.808, 24.546], [0.59, 1.24, 20.458], [4.056, 4.055, 22.785], [2.146, 7.926, 20.87], [9.306, 8.187, 23.077], [5.746, 0.146, 20.356], [4.059, 9.307, 22.781], [9.306, 1.557, 24.541], [9.271, 5.365, 20.739], [2.307, 8.187, 23.076], [4.062, 1.395, 20.522], [0.556, 0.272, 24.169], [3.838, 2.668, 19.025], [4.094, 6.675, 20.496], [0.617, 2.569, 18.943], [5.805, 9.615, 24.607], [7.741, 2.503, 18.812], [9.306, 4.367, 24.6], [9.315, 2.647, 20.877], [3.107, 9.241, 14.166], [3.548, 4.357, 12.235], [0.525, 6.496, 20.521], [5.807, 1.555, 24.54], [7.556, 4.055, 22.783], [5.803, 6.806, 24.548], [9.443, 4.103, 16.929], [4.752, 8.074, 14.463], [8.007, 6.878, 12.794], [7.684, 10.36, 18.585], [9.965, 9.78, 14.324], [9.068, 1.062, 13.453], [5.864, 3.906, 18.726], [7.3, 0.571, 16.576], [2.596, 10.268, 17.414], [6.903, 6.605, 15.247], [2.068, 4.247, 17.163], [0.941, 1.163, 16.832], [5.642, 3.728, 13.619], [0.532, 5.614, 16.732], [7.603, 7.911, 18.99], [2.529, 7.506, 17.384], [3.628, 3.882, 15.191], [0.482, 5.139, 18.972], [7.482, 4.405, 15.368], [4.084, 5.743, 18.588]]}, "structure_after_r2SCAN": {"cell_angstrom": [10.5, 10.5, 30.0], "elements": "Si Si O O O Si O Si Si O O Si O O Si O O O O O O Si O O Si Si Si Si O O O Si O O O O Si O Si O O O O O Si O O O Si O O Si O Si O O Si O O O Si O Si O O O O O Si O Si O Hf O Hf O O O O O O O O O Hf Hf Hf Hf O O O O O O O Hf Hf Hf O O O O O Hf Hf O O O O Hf O Hf O O O Hf O Hf Hf O Hf O O Hf O O O O Hf Hf Hf O Hf O O O O O Hf O Hf O O O O O Bi O Bi O Bi Bi O O O Bi O Bi O O La O La O", "tags": "11010011101110000100101101000010011000100000001101111100010111110011101111111111112121212122211211222122222122221212212212121221212111212111122211111111111111111111", "positions_angstrom": [[3.55, 6.998, 17.246], [5.727, 7.548, 9.69], [6.332, 1.3, 5.393], [3.823, 10.524, 15.343], [5.314, 8.679, 8.601], [4.929, 1.329, 6.247], [4.502, 1.996, 11.925], [7.597, 4.049, 10.728], [5.626, 8.127, 15.542], [9.841, 3.925, 7.12], [8.146, 2.784, 11.591], [3.511, 0.682, 16.762], [1.081, 3.483, 11.665], [1.359, 10.039, 5.64], [8.41, 9.022, 7.587], [3.289, 8.158, 5.82], [5.456, 6.79, 6.616], [5.964, 4.027, 10.998], [3.045, 9.826, 7.833], [9.927, 9.384, 7.158], [4.499, 6.626, 10.214], [8.284, 3.799, 7.582], [2.297, 1.481, 10.516], [9.612, 6.505, 13.857], [10.483, 0.13, 6.285], [0.752, 6.442, 13.761], [7.74, 1.018, 6.168], [6.879, 6.454, 7.311], [4.402, 2.863, 6.327], [0.426, 1.409, 7.155], [10.223, 1.276, 11.058], [3.821, 6.833, 6.599], [3.861, 0.31, 5.557], [8.256, 5.384, 11.336], [1.354, 6.025, 12.324], [8.003, 7.577, 6.982], [0.567, 2.962, 7.546], [3.082, 6.84, 8.078], [0.899, 2.276, 10.582], [7.867, 2.301, 7.154], [8.279, 9.181, 9.179], [9.19, 0.723, 5.414], [6.716, 6.516, 8.93], [3.444, 5.372, 5.973], [4.472, 10.071, 8.606], [1.948, 3.514, 6.972], [1.057, 10.498, 14.922], [4.352, 10.495, 10.149], [2.856, 9.693, 6.202], [1.36, 7.907, 14.105], [2.863, 2.116, 16.411], [3.463, 5.805, 9.246], [6.502, 8.315, 10.899], [8.797, 1.337, 11.845], [8.104, 3.951, 9.174], [0.556, 2.949, 9.164], [3.469, 4.04, 6.922], [6.648, 9.411, 15.684], [7.447, 10.14, 6.949], [3.07, 10.297, 12.434], [4.958, 3.544, 12.211], [9.098, 0.208, 16.265], [2.045, 4.781, 11.602], [1.144, 5.23, 14.771], [3.98, 4.497, 8.427], [5.157, 0.792, 7.78], [2.215, 5.297, 10.088], [7.779, 0.228, 11.203], [3.559, 0.827, 11.296], [7.414, 4.981, 6.886], [7.916, 9.196, 10.737], [8.912, 8.413, 11.74], [7.053, 6.615, 20.504], [-0.12, 7.968, 18.968], [7.078, 1.505, 20.464], [4.852, 8.089, 17.069], [8.782, 0.257, 20.736], [7.215, 5.362, 18.805], [5.442, 8.131, 20.928], [1.968, 0.296, 20.339], [5.284, 5.631, 20.702], [5.42, 3.843, 16.585], [1.836, 9.75, 24.637], [4.82, 0.44, 17.704], [1.833, 3.066, 23.112], [1.739, 4.004, 19.256], [5.333, 8.315, 23.117], [8.819, 9.276, 19.371], [3.584, 6.912, 22.631], [5.392, 2.725, 20.982], [8.835, 9.746, 24.642], [7.083, 9.434, 22.825], [1.833, 1.69, 24.584], [8.855, 8.056, 21.002], [1.743, 2.769, 21.023], [3.586, 0.401, 24.209], [1.633, 9.114, 19.014], [8.79, 4.107, 19.161], [1.834, 6.94, 24.587], [0.084, 9.433, 22.822], [0.087, 6.912, 22.63], [3.647, 6.158, 15.908], [0.084, 4.183, 22.819], [5.334, 3.067, 23.112], [7.085, 0.399, 24.21], [1.831, 4.498, 24.638], [7.082, 6.914, 22.631], [1.998, 5.566, 20.538], [3.583, 1.662, 22.628], [7.084, 5.65, 24.21], [0.086, 1.662, 22.626], [8.834, 3.066, 23.111], [-0.054, 10.514, 18.794], [5.335, 4.495, 24.641], [3.606, 8.622, 19.332], [3.583, 5.65, 24.212], [7.085, 1.662, 22.627], [5.47, 9.272, 19.055], [0.085, 5.649, 24.209], [8.834, 6.937, 24.584], [0.109, 1.372, 20.503], [3.584, 4.184, 22.824], [1.695, 8.064, 20.903], [8.834, 8.316, 23.116], [5.296, 0.303, 20.362], [3.587, 9.436, 22.82], [8.834, 1.686, 24.58], [8.805, 5.509, 20.76], [1.835, 8.316, 23.114], [3.608, 1.523, 20.567], [0.085, 0.401, 24.208], [3.357, 2.785, 19.058], [3.666, 6.864, 20.514], [0.13, 2.689, 18.968], [5.333, 9.744, 24.646], [7.276, 2.666, 18.839], [8.835, 4.496, 24.639], [8.848, 2.798, 20.909], [2.834, 9.353, 14.124], [3.508, 4.394, 12.236], [0.068, 6.641, 20.552], [5.335, 1.684, 24.579], [7.085, 4.184, 22.822], [5.331, 6.935, 24.587], [9.074, 4.279, 16.976], [4.516, 8.263, 14.361], [7.869, 6.85, 12.729], [7.271, 10.527, 18.593], [9.652, 9.771, 14.423], [9.018, 1.038, 13.416], [5.35, 4.12, 18.823], [6.953, 0.767, 16.604], [2.219, 10.48, 17.524], [6.589, 6.835, 15.329], [1.748, 4.41, 17.258], [0.57, 1.299, 16.821], [5.562, 3.812, 13.676], [0.231, 5.757, 16.765], [7.148, 8.072, 19.021], [2.1, 7.696, 17.477], [3.373, 4.082, 15.26], [0.03, 5.277, 19.012], [7.12, 4.648, 15.565], [3.873, 6.063, 18.562]]}, "run_times": ["melt and quench of 2 cells with the learned potential PET-MAD, 64 runs (164 atoms): 2,636 to 8,797 s each on 4 vCPUs (AMD EPYC, Intel Xeon).", "r²SCAN relaxation, 127 runs (164 atoms): 116 to 1,249 s each on 16 vCPUs (AMD EPYC, Intel Xeon).", "HSE06 single point, 4 runs (164 atoms): 659 to 1,110 s each on 16 vCPUs (Intel Xeon)."]}